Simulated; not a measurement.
{"formula": "C6H4O2NI", "space_group": "P2_1", "property": "Bader charges", "method": {"name": "r²SCAN+rVV10, with Bader's analysis of the density", "program": "our DFT code", "known_error": "In our tests on over 100 crystals, our DFT code's and VASP's mean charges of an element differed by 0.01 e in the median, and by about 0.3 e at most, in perchlorates, where our DFT code's match a calculation with all the electrons."}, "notes": ["Sites are numbered by element in the order of the structure's list, and are given only where an element's atoms differ by 0.05 e or more.", "A Bader charge is not an oxidation state: in a salt it's usually smaller, and in an alloy it also counts how the atoms share the space.", "Our own script averages the atoms' charges, and gives any maximum of the density on a bond between two like atoms of a non-metal or metalloid to those atoms.", "The values leave out spin–orbit coupling.", "The remaining notes are on the crystal's structure and ground state.", "In a crystal of molecules, the gap in r²SCAN+rVV10 was typically 35 to 45% narrower than by G₀W₀ in our tests.", "With spin–orbit coupling a gap in r²SCAN+rVV10 is usually too narrow, so it needn't be nearer the real one than the gap without."], "structure": {"cell": {"a": 5.912, "b": 5.145, "c": 11.749, "beta": 105.06}, "sites": [["C", "2a", 0.0003, 0, 0.3106], ["C", "2a", 0.0768, 0.7926, 0.2553], ["C", "2a", 0.0859, 0.1694, 0.8352], ["C", "2a", 0.232, 0.5823, 0.7231], ["C", "2a", 0.319, 0.2451, 0.8715], ["C", "2a", 0.3903, 0.4537, 0.8144], ["H", "2a", 0.2563, 0.7263, 0.2796], ["H", "2a", 0.2897, 0.7454, 0.6795], ["H", "2a", 0.4404, 0.1448, 0.9426], ["H", "2a", 0.4303, 0.0207, 0.1574], ["O", "2a", 0.1481, 0.84, 0.9729], ["O", "2a", 0.2033, 0.3932, 0.1379], ["N", "2a", 0.0045, 0.9525, 0.8943], ["I", "2a", 0.2451, 0.1964, 0.4443]], "relaxed_in": "r²SCAN+rVV10", "starting_structure": "a measured one from the Crystallography Open Database"}, "values": {"mean_charges_e": {"C": 0.0, "H": 0.11, "O": -0.49, "N": 0.38, "I": 0.12}, "charges_of_unlike_sites_e": {"C1": -0.25, "C2": 0.05, "C3": 0.23, "C4": -0.01, "C5": 0.02, "C6": -0.01}, "mean_basin_volumes_Å3": {"C": 10.8, "H": 6.0, "O": 15.4, "N": 6.6, "I": 45.8}}, "ground_state": {"method": "r²SCAN+rVV10", "program": "our DFT code", "energy_above_hull_meV_per_atom": 500, "magnetic_order": "none"}, "notes_on_the_results": {"notes": ["The remaining notes are on the crystal's structure and ground state.", "Another structure of this formula, a measured one (COD 4317752) in space group P2_1/c, made of separate C₆H₄O₂NI molecules whose atoms are bonded differently, lies 231 meV per atom below the crystal."]}, "run_times": {"this_property": ["Our DFT code, r²SCAN+rVV10 single point with Bader charges (28 atoms, 120 k-points): 25 s on 16 vCPUs (AMD EPYC)."]}}